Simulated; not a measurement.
{"case": "Y in place of Ti at the interface of C49-TiSi₂(131) on Si(111)", "method": "The results below are calculated by density functional theory, and not measured. Each follows the name of its functional. The learned potential PET-MAD relaxed 240 starting structures. From its lowest, undistorted sites and displacements of the best, r²SCAN in our DFT code (PAW, 500 eV, Gaussian smearing of 0.1 eV) relaxed 19 to 0.02 eV/Å on a shifted 3×2 k-mesh, and gave the listed sites' values on 6×4. The slab has a dipole correction. Its two ends are held, at the distance that PET-MAD's relaxation or else the clean cell gave, unless r²SCAN's stress across it was over 0.3 GPa and so reset that. HSE06, also in our DFT code, ran on the whole cell at r²SCAN's structures. Its value is its difference from r²SCAN on 4×3, added to r²SCAN's. Taking that on 3×2 instead moves the energies and shifts that are given by up to 0.01 eV. For 2 of HSE06's sites our DFT code warned that a state with a gap or unpaired electrons might lie lower, which wasn't pursued. Band edges are the bulk crystal's in the same functional, placed in the cell by the potential at its atoms. For the lower density, only each region's lowest site, and any undistorted rival of a distorted one, were relaxed again by r²SCAN in a wider cell, with spin where they had it and values on 3×3. The meshes leave a change of under about 0.03 eV between the densities unresolved. A site has spin only where a moment is given. Nothing has spin–orbit coupling.", "check_against_measurements": "This method failed its check against measurements: r²SCAN missed 14 segregation and partition energies at silicides and germanides by 0.46 eV (root mean square), against 0.28 eV for guessing zero, though nearly all of those rest on one study each and about half weren't at equilibrium. Its shifts at the lowest site missed 22 measured changes in the effective barrier, mostly at unknown densities of dopant, by 0.26 eV, against 0.29 eV for guessing no change, and had the right sign for only 11 of the 15 that were 0.1 eV or more. No measurement tested the segregation energy from the semiconductor's interior, which site is lowest, the barriers themselves, or any value in HSE06 or at the lower density.", "numerical_checks": "In 24 cases at contacts, r²SCAN single points in VASP came within 0.08 eV of our DFT code's for one segregation energy each and any shift, and a finer k-mesh moved those by up to 0.04 eV. A longer search found no lower site for that energy but for a form of Se in Si that only a dense sheet can take. A slab thinner by a fifth moved four dopants' energies at one contact by up to 0.07 eV from the semiconductor's interior and 0.13 eV from the metal's.", "limits": "This is one ordered interface at 0 K, with one dopant atom in each cell. It has no steps, dislocations, vacancies, clusters or second phases, which can dominate a real sample, and nothing tests whether so much of the dopant would dissolve.", "interface": "Calculated figures here are r²SCAN's, unless another method is named. C49-TiSi₂ (space group Cmcm, with a = 3.53, b = 13.52 and c = 3.57 Å before straining) is laid with its (131) face on Si(111), and its [1 −1 2] direction along the semiconductor's [1 0 −1]. The semiconductor has r²SCAN's own lattice, and the contact is strained to fit it, by −1.8% along that direction and +1.1% across it, with a shear strain of 1.5%. This orientation was picked because it fits a small cell, and needn't be the one in which a real film grows. The Si ends in a plane of 6 Si. The next plane has 8 Si and 4 Ti, and the one over it 8 Si and 4 Ti. The bonds from the semiconductor to the contact, up to 1.2 times the sum of the covalent radii, are 4 Si–Ti of 2.55 to 3.00 Å and 4 Si–Si of 2.40 to 2.53 Å. The slab has 29 Å of the semiconductor under 16 Å of the contact. The contact's far face is held on the strained crystal's sites, and is bare. Hydrogen closes every bond of the semiconductor's far face. The learned potential PET-MAD searched over where each crystal ends and how the two lie, with single atoms of Ti and Si added or removed, and r²SCAN relaxed 10 of its lowest structures. The lowest of those was taken. Short anneals with that potential then found no lower arrangement of the same atoms. The search may have missed a lower structure, and kept only abrupt ones, so any mixing or further reaction of the two crystals is left out. The structure wasn't compared with a measured one.", "definitions": "The segregation energy is that of the cell with Y on the lowest site found at the interface, less that with it on the lowest found in one side's interior, both in place of Ti. It is negative where the dopant prefers the interface, which reaches from about 3.2 Å under the boundary to 4.5 Å over it. The boundary is the height at which Si, below, meets C49-TiSi₂. The energies in sites count from that lowest site at the interface. Every cell is neutral and has one dopant, so in an interior too the dopants form a sheet. Its carriers can pass to the other side, 1 to 2 nm away, so that reference isn't a bulk crystal's at a set Fermi level. The shift is the doped cell's barrier for electrons less the clean cell's, from the electrostatic potential at the deep atoms of each side, so that it includes any band bending in the first 1 to 2 nm. The barrier for holes changes by as much the other way. A barrier lies between the Fermi level and a band edge of bulk Si, and is negative where the Fermi level is in that band. Y was also tried in place of Si or as an interstitial, with DFT only where the potential put that near the lowest. Sites that replace different atoms are compared at the chemical potentials that the crystals Si and TiSi₂ set.", "dopant_density_in_1e14_per_cm2": 1.3, "segregation_energy_eV": {"from the interior of C49-TiSi₂": {"r2SCAN": -1.64, "HSE06": -1.61}}, "electron_barrier_shift_eV": {"r2SCAN": -0.1, "HSE06": -0.12}, "lowest_site_at_the_interface": {"relaxed_in": "r2SCAN", "place": "the first atomic layer of C49-TiSi₂", "sort": "in place of Ti", "height_over_the_boundary_A": 0.7, "neighbours": "12 Si at 2.79 to 3.74 Å and 4 Ti at 3.44 to 3.80 Å", "replaces_atom": 128, "moved_off_that_site_A": 0.5}, "barriers_eV": {"r2SCAN": {"clean": {"for electrons": 0.68, "for holes": 0.1}, "doped": {"for electrons": 0.58, "for holes": 0.2}}, "HSE06": {"clean": {"for electrons": 0.89, "for holes": 0.26}, "doped": {"for electrons": 0.77, "for holes": 0.38}}}, "at_a_lower_density_in_r2SCAN": {"dopant_density_in_1e14_per_cm2": 0.65, "segregation_energy_eV": {"from the interior of C49-TiSi₂": -1.67}, "electron_barrier_shift_eV": -0.04, "neighbours_at_the_interface": "11 Si at 2.83 to 3.49 Å and 4 Ti at 3.55 to 3.77 Å"}, "over_all_sorts_of_site_in_r2SCAN": {"lowest_sort": {"at the interface": "in place of Ti", "inside Si": "as an interstitial", "inside C49-TiSi₂": "in place of Ti"}, "segregation_energy_eV": {"from the interior of Si": -4.41, "from the interior of C49-TiSi₂": -1.64}, "electron_barrier_shift_eV": -0.1}, "sites": [{"relaxed_in": "r2SCAN", "place": "the interior of Si", "sort": "as an interstitial", "height_over_the_boundary_A": -15.4, "neighbours": "10 Si at 2.57 to 2.87 Å", "counts_as_the_interface": false, "energy_eV": {"r2SCAN": 4.41}, "raises_the_upper_ends_levels_against_the_lowers_by_eV": {"r2SCAN": 0.65}}, {"relaxed_in": "r2SCAN", "place": "the first atomic layer of C49-TiSi₂", "sort": "in place of Ti", "height_over_the_boundary_A": 0.7, "neighbours": "12 Si at 2.79 to 3.74 Å and 4 Ti at 3.44 to 3.80 Å", "replaces_atom": 128, "moved_off_that_site_A": 0.5, "counts_as_the_interface": true, "energy_eV": {"r2SCAN": 0.0, "HSE06": 0.0}, "electron_barrier_shift_eV": {"r2SCAN": -0.1, "HSE06": -0.12}}, {"relaxed_in": "r2SCAN", "place": "the first atomic layer of C49-TiSi₂", "sort": "in place of Ti", "height_over_the_boundary_A": 0.8, "neighbours": "12 Si at 2.72 to 3.75 Å and 4 Ti at 3.36 to 3.82 Å", "replaces_atom": 146, "moved_off_that_site_A": 0.5, "counts_as_the_interface": true, "energy_eV": {"r2SCAN": 0.85}, "electron_barrier_shift_eV": {"r2SCAN": -0.07}}, {"relaxed_in": "r2SCAN", "place": "the first atomic layer of C49-TiSi₂", "sort": "in place of Ti", "height_over_the_boundary_A": 0.8, "neighbours": "13 Si at 2.77 to 3.65 Å and 2 Ti at 3.17 to 3.81 Å", "replaces_atom": 145, "moved_off_that_site_A": 0.6, "counts_as_the_interface": true, "energy_eV": {"r2SCAN": 1.07}, "electron_barrier_shift_eV": {"r2SCAN": -0.13}}, {"relaxed_in": "r2SCAN", "place": "the first atomic layer of C49-TiSi₂", "sort": "in place of Ti", "height_over_the_boundary_A": 0.8, "neighbours": "13 Si at 2.79 to 3.60 Å and 3 Ti at 3.21 to 3.92 Å", "replaces_atom": 127, "moved_off_that_site_A": 0.6, "counts_as_the_interface": true, "energy_eV": {"r2SCAN": 0.5}, "electron_barrier_shift_eV": {"r2SCAN": -0.12}}, {"relaxed_in": "r2SCAN", "place": "the interior of C49-TiSi₂", "sort": "in place of Ti", "height_over_the_boundary_A": 7.7, "neighbours": "10 Si at 2.68 to 2.87 Å and 6 Ti at 3.21 to 3.61 Å", "replaces_atom": 164, "counts_as_the_interface": false, "energy_eV": {"r2SCAN": 1.64, "HSE06": 1.61}}], "change_in_an_electrons_potential_energy": {"about": "In r²SCAN, with the dopant on that lowest site: the median over the other atoms in slices of 4 Å, against the deep atoms of Si.", "height_over_the_boundary_A": [-30, -26, -21, -17, -14, -10, -6, -2, 2, 7, 10, 13, 17], "eV": [0.0, 0.0, 0.0, 0.0, 0.0, -0.01, -0.01, 0.01, 0.09, 0.1, 0.1, 0.1, 0.1]}, "structures": {"about": "Cartesian positions in Å, both relaxed in r²SCAN. The doped one has the lowest site at the interface, and began from PET-MAD's relaxed structure. Atoms count from 1.", "cell": [[-7.6993, 0.0, 0.0], [1.9248, -10.0016, 0.0], [0.0, 0.0, 61.5552]], "boundary_z": 38.29, "held_atoms": [1, 2, 8, 9, 15, 16, 22, 23, 29, 30, 36, 37, 43, 44, 45, 46, 47, 48, 187, 188, 189, 190, 191, 192, 217, 218, 219, 220, 221, 222], "clean": ["Si -0.001 -6.665 7.995", "Si -5.775 -5.553 8.755", "Si -5.774 -5.554 11.109", "Si -3.849 -4.443 11.895", "Si -3.848 -4.443 14.252", "Si -1.923 -3.332 15.037", "Si -1.922 -3.332 17.394", "Si -1.926 -3.331 7.995", "Si -0.001 -2.219 8.755", "Si 0.000 -2.220 11.109", "Si -5.774 -1.109 11.895", "Si -5.773 -1.109 14.251", "Si -1.923 -10.000 15.037", "Si -1.922 -10.000 17.394", "Si -3.851 -6.665 7.995", "Si -1.926 -5.553 8.755", "Si -1.924 -5.554 11.109", "Si 0.000 -4.443 11.895", "Si 0.002 -4.443 14.251", "Si -5.773 -3.332 15.037", "Si -5.772 -3.332 17.393", "Si -5.775 -3.331 7.995", "Si -3.851 -2.219 8.755", "Si -3.849 -2.220 11.109", "Si -1.924 -1.109 11.896", "Si -1.923 -1.109 14.252", "Si 1.927 -10.000 15.038", "Si 1.928 -10.000 17.395", "Si 1.924 -9.998 7.995", "Si -3.851 -8.887 8.755", "Si -3.849 -8.888 11.109", "Si -1.924 -7.777 11.895", "Si -1.923 -7.777 14.251", "Si 0.002 -6.666 15.036", "Si 0.003 -6.666 17.393", "Si -1.926 -9.999 7.995", "Si -0.001 -8.887 8.755", "Si 0.000 -8.888 11.109", "Si -5.774 -7.777 11.895", "Si -5.773 -7.777 14.251", "Si -3.848 -6.666 15.037", "Si -3.846 -6.667 17.394", "H -0.001 -6.665 6.500", "H -1.926 -3.330 6.500", "H -3.851 -6.664 6.500", "H -5.775 -3.331 6.500", "H 1.924 -9.999 6.500", "H -1.926 -9.999 6.500", "Si 0.003 -2.222 18.180", "Si 0.004 -2.222 20.537", "Si -5.770 -1.111 21.324", "Si -5.769 -1.111 23.682", "Si -1.919 -10.001 24.466", "Si -1.918 -10.001 26.824", "Si 0.006 -8.893 27.618", "Si 0.006 -8.895 29.979", "Si -5.766 -7.783 30.764", "Si 0.003 -8.889 18.179", "Si 0.004 -8.889 20.536", "Si -5.770 -7.778 21.322", "Si -5.769 -7.778 23.679", "Si -3.845 -6.667 24.466", "Si -3.845 -6.666 26.824", "Si -1.918 -5.554 27.604", "Si -1.917 -5.554 29.959", "Si 0.003 -4.439 30.752", "Si -3.847 -2.221 18.179", "Si -3.846 -2.222 20.535", "Si -1.921 -1.110 21.320", "Si -1.921 -1.111 23.676", "Si 1.928 -10.001 24.462", "Si 0.002 0.000 26.818", "Si -3.848 -8.892 27.601", "Si -3.850 -8.894 29.955", "Si -1.931 -7.778 30.735", "Si -3.846 -8.889 18.181", "Si -3.845 -8.889 20.538", "Si -1.920 -7.778 21.325", "Si -1.919 -7.777 23.683", "Si 0.008 -6.668 24.471", "Si 0.010 -6.669 26.831", "Si -5.766 -5.555 27.622", "Si -5.763 -5.555 29.986", "Si -3.830 -4.438 30.761", "Si -5.772 -5.556 18.177", "Si -5.770 -5.556 20.534", "Si -3.846 -4.445 21.318", "Si -3.845 -4.446 23.674", "Si -1.920 -3.335 24.456", "Si -1.918 -3.336 26.809", "Si 0.006 -2.226 27.592", "Si 0.007 -2.228 29.944", "Si -5.767 -1.122 30.720", "Si -1.921 -5.556 18.179", "Si -1.920 -5.556 20.536", "Si 0.005 -4.446 21.322", "Si 0.007 -4.447 23.679", "Si -5.767 -3.336 24.465", "Si -5.764 -3.336 26.822", "Si -3.837 -2.224 27.603", "Si -3.831 -2.224 29.959", "Si -1.905 -1.123 30.758", "Si -5.770 -7.788 33.127", "Si -3.854 -6.652 33.906", "Si -3.903 -6.689 36.279", "Si -1.950 -5.575 37.093", "Si 0.007 -4.444 33.115", "Si -5.755 -3.335 33.877", "Si -5.786 -3.346 36.238", "Si -3.890 -2.171 37.053", "Si -1.944 -7.780 33.085", "Si -0.020 -6.675 33.853", "Si -0.060 -6.722 36.193", "Si -5.875 -5.585 37.029", "Si -3.820 -4.435 33.125", "Si -1.897 -3.330 33.957", "Si -1.914 -3.309 36.369", "Si 0.056 -2.227 37.164", "Si -5.761 -1.123 33.068", "Si -3.840 -0.012 33.831", "Si -1.936 -9.962 36.165", "Si 0.005 -8.922 37.032", "Si -1.889 -1.117 33.121", "Si -7.656 -0.017 33.910", "Si -5.737 -10.000 36.276", "Si -3.818 -8.893 37.139", "Ti -4.142 -3.458 39.735", "Ti -1.058 -4.261 39.444", "Si -1.122 -6.907 39.541", "Si -4.159 -0.917 39.177", "Si -7.187 -0.156 39.555", "Si -5.681 -7.701 39.475", "Ti -3.443 -0.877 41.830", "Ti -0.305 -1.618 41.628", "Si -0.267 -4.184 41.858", "Si -1.468 -8.237 41.564", "Si -4.550 -7.464 41.687", "Si -5.000 -4.961 41.648", "Ti -0.816 -8.171 44.042", "Ti -5.354 -8.921 43.821", "Si -7.282 -1.511 44.077", "Si -0.793 -5.581 43.731", "Si -3.837 -4.792 43.884", "Si -4.284 -2.286 43.886", "Ti -3.200 -8.528 39.697", "Ti -0.054 -9.269 39.560", "Si -1.963 -1.842 39.566", "Si -3.261 -5.883 39.238", "Si -6.224 -5.092 39.356", "Si -6.692 -2.617 39.425", "Ti -2.472 -5.838 41.818", "Ti 0.650 -6.588 41.524", "Si 0.732 -9.174 41.886", "Si -2.423 -3.238 41.534", "Si -5.503 -2.484 41.699", "Si -4.032 -9.973 41.696", "Ti -1.771 -3.172 44.031", "Ti -6.324 -3.931 43.807", "Si -6.328 -6.514 44.047", "Si -1.753 -0.569 43.748", "Si -2.860 -9.793 43.906", "Si -3.324 -7.278 43.886", "Ti -0.106 -5.492 46.222", "Ti -4.654 -6.237 45.981", "Si -4.651 -8.826 46.272", "Si -0.095 -2.902 45.944", "Si -3.111 -2.116 46.107", "Si -1.643 -9.608 46.103", "Ti -7.094 -2.808 48.412", "Ti -3.942 -3.558 48.177", "Si -3.953 -6.146 48.459", "Si -7.087 -0.218 48.140", "Si -0.476 -9.437 48.313", "Si -0.933 -6.926 48.299", "Ti -6.388 -0.124 50.606", "Ti -3.233 -0.875 50.372", "Si -3.256 -3.481 50.661", "Si -4.458 -7.541 50.327", "Si 0.238 -6.755 50.512", "Si -0.220 -4.249 50.505", "Ti -3.743 -7.435 52.744", "Ti -0.620 -8.188 52.558", "Si -2.566 -0.768 52.875", "Si -3.807 -4.862 52.582", "Si -6.751 -4.078 52.733", "Si -7.208 -1.564 52.727", "Ti -3.010 -4.772 55.021", "Ti 0.145 -5.531 54.774", "Si 0.137 -8.117 55.055", "Si -3.002 -2.185 54.740", "Si -6.012 -1.404 54.901", "Si -4.552 -8.899 54.894", "Ti -1.063 -0.485 46.234", "Ti -5.611 -1.239 45.992", "Si -5.621 -3.829 46.265", "Si 0.877 -7.897 45.940", "Si -2.152 -7.116 46.106", "Si -2.609 -4.609 46.092", "Ti -6.131 -7.806 48.413", "Ti -2.978 -8.558 48.180", "Si -4.915 -1.146 48.461", "Si -6.128 -5.220 48.137", "Si -1.442 -4.439 48.309", "Si -1.895 -1.930 48.301", "Ti -5.425 -5.124 50.606", "Ti -2.271 -5.876 50.370", "Si -2.294 -8.483 50.660", "Si -5.421 -2.540 50.328", "Si -0.726 -1.754 50.511", "Si 0.745 -9.249 50.508", "Ti -4.705 -2.434 52.746", "Ti -1.583 -3.188 52.560", "Si -1.603 -5.770 52.873", "Si -2.844 -9.862 52.582", "Si -5.788 -9.079 52.732", "Si -6.245 -6.565 52.726", "Ti -2.047 -9.773 55.021", "Ti -0.817 -0.530 54.774", "Si -0.825 -3.116 55.055", "Si -2.040 -7.186 54.740", "Si -5.050 -6.405 54.901", "Si -5.515 -3.898 54.894"], "doped": ["Si -0.001 -6.665 7.900", "Si -5.775 -5.553 8.660", "Si -5.798 -5.552 11.014", "Si -3.876 -4.441 11.801", "Si -3.895 -4.439 14.157", "Si -1.973 -3.328 14.943", "Si -1.991 -3.326 17.300", "Si -1.926 -3.331 7.900", "Si -0.001 -2.219 8.660", "Si -0.024 -2.218 11.014", "Si -5.801 -1.106 11.801", "Si -5.820 -1.105 14.157", "Si -1.973 -9.995 14.943", "Si -1.991 -9.994 17.300", "Si -3.851 -6.665 7.900", "Si -1.926 -5.553 8.659", "Si -1.949 -5.551 11.014", "Si -0.027 -4.440 11.800", "Si -0.045 -4.439 14.157", "Si -5.822 -3.328 14.943", "Si -5.841 -3.326 17.300", "Si -5.775 -3.331 7.900", "Si -3.851 -2.219 8.660", "Si -3.874 -2.218 11.015", "Si -1.951 -1.106 11.801", "Si -1.970 -1.105 14.158", "Si 1.877 -9.995 14.944", "Si 1.859 -9.994 17.301", "Si 1.924 -9.998 7.900", "Si -3.851 -8.887 8.659", "Si -3.874 -8.885 11.014", "Si -1.951 -7.774 11.800", "Si -1.970 -7.773 14.157", "Si -0.048 -6.662 14.942", "Si -0.066 -6.660 17.299", "Si -1.926 -9.999 7.900", "Si -0.001 -8.887 8.659", "Si -0.024 -8.885 11.014", "Si -5.801 -7.774 11.801", "Si -5.819 -7.773 14.157", "Si -3.897 -6.662 14.943", "Si -3.916 -6.660 17.300", "H -0.001 -6.665 6.405", "H -1.926 -3.330 6.405", "H -3.851 -6.664 6.405", "H -5.775 -3.331 6.405", "H 1.924 -9.999 6.405", "H -1.926 -9.999 6.405", "Si -0.069 -2.215 18.086", "Si -0.088 -2.214 20.443", "Si -5.865 -1.103 21.229", "Si -5.884 -1.102 23.586", "Si -2.038 -9.991 24.371", "Si -2.059 -9.989 26.727", "Si -0.136 -8.883 27.513", "Si -0.161 -8.886 29.870", "Si -5.948 -7.771 30.657", "Si -0.069 -8.882 18.086", "Si -0.088 -8.880 20.444", "Si -5.865 -7.770 21.229", "Si -5.882 -7.768 23.587", "Si -3.961 -6.656 24.374", "Si -3.979 -6.653 26.733", "Si -2.054 -5.540 27.512", "Si -2.070 -5.537 29.867", "Si -0.153 -4.426 30.667", "Si -3.919 -2.215 18.085", "Si -3.938 -2.214 20.442", "Si -2.016 -1.102 21.227", "Si -2.035 -1.100 23.584", "Si 1.812 -9.991 24.370", "Si -0.132 0.011 26.726", "Si -3.987 -8.877 27.513", "Si -4.012 -8.875 29.869", "Si -2.087 -7.761 30.640", "Si -3.918 -8.883 18.087", "Si -3.936 -8.881 20.445", "Si -2.014 -7.769 21.232", "Si -2.032 -7.767 23.590", "Si -0.108 -6.657 24.378", "Si -0.125 -6.655 26.737", "Si -5.903 -5.542 27.531", "Si -5.918 -5.539 29.895", "Si -3.986 -4.420 30.668", "Si -5.844 -5.549 18.085", "Si -5.862 -5.548 20.442", "Si -3.940 -4.437 21.227", "Si -3.958 -4.435 23.584", "Si -2.035 -3.323 24.366", "Si -2.052 -3.321 26.721", "Si -0.130 -2.213 27.508", "Si -0.145 -2.211 29.862", "Si -5.924 -1.100 30.641", "Si -1.993 -5.549 18.086", "Si -2.012 -5.547 20.443", "Si -0.089 -4.437 21.230", "Si -0.106 -4.435 23.587", "Si -5.883 -3.324 24.374", "Si -5.898 -3.322 26.733", "Si -3.975 -2.209 27.515", "Si -3.986 -2.204 29.873", "Si -2.060 -1.105 30.673", "Si -5.988 -7.781 33.014", "Si -4.068 -6.654 33.741", "Si -4.215 -6.733 36.074", "Si -2.346 -5.596 36.872", "Si -0.160 -4.426 33.032", "Si -5.927 -3.307 33.785", "Si -5.957 -3.304 36.140", "Si -4.049 -2.146 36.959", "Si -2.119 -7.761 32.990", "Si -0.215 -6.649 33.805", "Si -0.321 -6.698 36.173", "Si -6.098 -5.546 36.925", "Si -3.994 -4.414 33.032", "Si -2.064 -3.310 33.864", "Si -2.085 -3.276 36.264", "Si -0.069 -2.144 37.100", "Si -5.932 -1.091 32.990", "Si -4.009 0.016 33.753", "Si -2.113 -9.934 36.087", "Si -0.200 -8.899 37.016", "Si -2.059 -1.093 33.039", "Si -7.832 0.009 33.844", "Si -5.922 -9.944 36.223", "Si -3.986 -8.862 37.089", "Ti -4.106 -3.499 39.777", "Y -0.860 -4.318 39.003", "Si -1.096 -7.033 39.591", "Si -4.233 -0.993 39.139", "Si -7.156 -0.154 39.542", "Si -5.633 -7.758 39.467", "Ti -3.398 -0.889 41.852", "Ti -0.248 -1.629 41.622", "Si -0.197 -4.208 41.808", "Si -1.446 -8.287 41.560", "Si -4.489 -7.503 41.680", "Si -4.947 -4.969 41.708", "Ti -0.777 -8.180 44.033", "Ti -5.308 -8.932 43.814", "Si -7.242 -1.528 44.074", "Si -0.744 -5.586 43.704", "Si -3.779 -4.806 43.893", "Si -4.237 -2.294 43.903", "Ti -3.181 -8.577 39.645", "Ti -0.027 -9.323 39.548", "Si -2.011 -1.830 39.607", "Si -3.266 -5.970 39.171", "Si -5.859 -5.345 39.320", "Si -6.505 -2.423 39.451", "Ti -2.433 -5.842 41.780", "Ti 0.716 -6.619 41.504", "Si 0.768 -9.199 41.883", "Si -2.364 -3.252 41.537", "Si -5.456 -2.512 41.738", "Si -3.986 -9.989 41.696", "Ti -1.729 -3.181 44.034", "Ti -6.285 -3.947 43.813", "Si -6.289 -6.532 44.037", "Si -1.712 -0.585 43.749", "Si -2.819 -9.804 43.903", "Si -3.278 -7.290 43.876", "Ti -0.073 -5.501 46.216", "Ti -4.619 -6.248 45.973", "Si -4.619 -8.835 46.265", "Si -0.064 -2.910 45.947", "Si -3.072 -2.126 46.110", "Si -1.609 -9.617 46.097", "Ti -7.068 -2.816 48.413", "Ti -3.914 -3.566 48.177", "Si -3.929 -6.153 48.455", "Si -7.060 -0.222 48.137", "Si -0.450 -9.443 48.309", "Si -0.908 -6.932 48.294", "Ti -6.371 -0.128 50.605", "Ti -3.214 -0.880 50.369", "Si -3.239 -3.487 50.661", "Si -4.441 -7.544 50.324", "Si 0.256 -6.760 50.508", "Si -0.204 -4.253 50.504", "Ti -3.735 -7.437 52.744", "Ti -0.609 -8.190 52.556", "Si -2.558 -0.771 52.875", "Si -3.798 -4.864 52.582", "Si -6.741 -4.081 52.731", "Si -7.199 -1.566 52.726", "Ti -3.010 -4.772 55.021", "Ti 0.145 -5.531 54.774", "Si 0.137 -8.117 55.055", "Si -3.002 -2.185 54.740", "Si -6.012 -1.404 54.901", "Si -4.552 -8.899 54.894", "Ti -1.030 -0.492 46.231", "Ti -5.579 -1.250 45.990", "Si -5.587 -3.839 46.267", "Si 0.910 -7.905 45.934", "Si -2.115 -7.124 46.098", "Si -2.571 -4.618 46.093", "Ti -6.106 -7.813 48.409", "Ti -2.951 -8.565 48.176", "Si -4.890 -1.153 48.461", "Si -6.102 -5.228 48.134", "Si -1.414 -4.445 48.308", "Si -1.868 -1.935 48.300", "Ti -5.409 -5.128 50.605", "Ti -2.251 -5.881 50.368", "Si -2.279 -8.487 50.659", "Si -5.402 -2.544 50.328", "Si -0.706 -1.759 50.509", "Si 0.763 -9.253 50.506", "Ti -4.696 -2.436 52.745", "Ti -1.572 -3.190 52.558", "Si -1.596 -5.772 52.873", "Si -2.835 -9.864 52.582", "Si -5.778 -9.081 52.731", "Si -6.237 -6.567 52.724", "Ti -2.047 -9.773 55.021", "Ti -0.817 -0.530 54.774", "Si -0.825 -3.116 55.055", "Si -2.040 -7.186 54.740", "Si -5.050 -6.405 54.901", "Si -5.515 -3.898 54.894"]}, "run_times": ["r²SCAN relaxation in our DFT code, 26 runs (222 to 223 atoms): 230 to 741 s each on 16 vCPUs (AMD EPYC).", "search of the dopant's sites with the learned potential PET-MAD (222 atoms): 1,009 s on 16 vCPUs (Intel Xeon).", "r²SCAN single point in our DFT code, 16 runs (2 to 223 atoms): 3 to 855 s each on 16 vCPUs (AMD EPYC, Intel Xeon).", "HSE06 single point in our DFT code, 3 runs (222 atoms): 355 to 804 s each on 60 vCPUs (AMD EPYC, Intel Xeon).", "HSE06 single point in our DFT code, 3 runs (222 atoms): 317 to 392 s each on 32 vCPUs (AMD EPYC).", "r²SCAN relaxation in our DFT code, 3 runs (444 atoms): 441 to 725 s each on 32 vCPUs (AMD EPYC).", "r²SCAN single point in our DFT code, 3 runs (444 atoms): 325 to 784 s each on 32 vCPUs (AMD EPYC).", "r²SCAN band edges of a bulk crystal in our DFT code, 2 runs (2 atoms): 5 s each on 16 vCPUs (AMD EPYC).", "HSE06 band edges of a bulk crystal in our DFT code (2 atoms): 7 s on 16 vCPUs (AMD EPYC)."]}